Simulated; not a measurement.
{"formula": "Ge(SeO3)2", "space_group": "P2_1/c", "property": "core-level shift in X-ray photoemission", "of": {"line": "O 1s", "reference": "IrO₂, in space group 136"}, "method": {"name": "r²SCAN without spin–orbit coupling, with a core electron taken out of one atom in a supercell of 36 atoms, and the valence electrons relaxed (ΔSCF). Our own script subtracts the reference crystal's result", "program": "VASP 6.6.1, with our DFT code and pydefect 0.10.1 for a charged supercell's images", "known_error": "In our tests on 16 lines of oxides with a gap, 11 shifts were 0.4 to 1.5 eV above the measured ones, by 1.1 on average, and the others, which were Ti's and those of the narrow-gap Bi₂O₂Se, were up to 0.8 below them."}, "notes": ["The hole leaves the supercell charged. The screening part includes a correction of +0.78 eV for its periodic images, with the electrons' permittivity of 3.1 to 3.6 that our DFT code gives in r²SCAN.", "Counted from the valence band's top, as the known error's measurements of such crystals are too, a shift tells as much of that top as of the atom's charge. Counted from the Fermi level, as most spectra are, the line would lie higher by up to that top's real distance from the conduction band. The top is r²SCAN's, whose error differs between kinds of state, so a small shift between two crystals with unlike tops may be the functional's.", "The sites of O are numbered as the structure lists them, and a value without a site is the mean over its atoms.", "A positive shift is a higher binding energy than the reference's. The initial-state part is from the level's depth in the ground state, and the screening part is positive where the hole is screened less well than in the reference. Satellites, vibrations and surfaces are left out.", "The level's depth is from the crystal's own cell, and the screening part from two runs of the supercell with the same settings, with the hole and without. There the hole's atom is a species of its own, and the others may have softer PAW files.", "The reference was calculated at its measured structure.", "The remaining notes are on the crystal's structure and ground state.", "The gap in r²SCAN is typically 20 to 30% too narrow, by our tests."], "structure": {"cell": {"a": 5.067, "b": 6.879, "c": 8.83, "beta": 124.1}, "sites": [["Ge", "2a", 0, 0, 0], ["Se", "4e", 0.3106, 0.1727, 0.7964], ["O", "4e", 0.1951, 0.0891, 0.242], ["O", "4e", 0.2882, 0.7128, 0.5872], ["O", "4e", 0.2839, 0.1604, 0.9828]], "relaxed_in": "r²SCAN", "starting_structure": "a calculated one from the Materials Project"}, "values": {"binding_energy_from_the_valence_band_top_eV": 528.96, "binding_energy_shift_eV": -1.04, "initial_state_part_eV": -2.94, "screening_part_eV": 1.9, "binding_energy_from_the_valence_band_top_by_site_eV": {"O1": 529.01, "O2": 528.88, "O3": 528.98}, "binding_energy_shift_by_site_eV": {"O1": -0.99, "O2": -1.12, "O3": -1.02}, "initial_state_part_by_site_eV": {"O1": -2.89, "O2": -3.03, "O3": -2.9}, "screening_part_by_site_eV": {"O1": 1.9, "O2": 1.91, "O3": 1.88}, "counted_from": "the valence band's top", "reference_counted_from": "the Fermi level"}, "ground_state": {"method": "r²SCAN", "program": "our DFT code", "energy_above_hull_meV_per_atom": 0, "magnetic_order": "none"}, "run_times": {"this_property": ["Our DFT code, r²SCAN DFPT permittivity and Born charges with their ground state (18 atoms, 40 k-points, further k-points of its own for the field's response): 12 s on 16 vCPUs (AMD EPYC).", "pydefect, image-charge correction: 2 s on 4 vCPUs (AMD EPYC).", "Its runs, timed or not, include those on its reference."]}}